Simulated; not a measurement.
{"formula": "YHf2Co3", "space_group": "P4/mmm", "property": "magnetic ground state among collinear orders", "method": {"name": "r²SCAN", "program": "dft", "known_error": "On metals of V to Ni other than oxides and halides in our tests, it told rightly whether a magnet has a net moment or is an antiferromagnet in 82 of 96, made strong magnets' net moments 14% too large on average, and gave moments to 13 of 22 that have no magnetic order. Its competing phases and elements may have used any of our builds. Put on one zero, their energies agreed within 0.13 meV per atom in nine of ten, but about one magnetic run in fifty ended in another state."}, "notes": ["The moments are spins alone, and a site's is that within a sphere whose radius is about 0.4 of its atom's shortest bond.", "A label such as Co1 counts that element's sites, in the structure's order.", "The values with spin–orbit coupling rest on a further run, with no atom moved and the spins started along c. All the others leave it out.", "The polarisation is averaged over about 0.1 eV.", "Moments that are too large can reverse the polarisation's sign, as they do in iron.", "In our tests r²SCAN made most magnetic metals' net moments too large, a few by over half. A weak moment can be several times too large, and even a large one may not be real."], "caution": "Some of these results are doubtful; see the notes after them.", "structure": {"cell": {"a": 3.216, "c": 9.818}, "sites": [["Y", "1a", 0, 0, 0], ["Hf", "2g", 0, 0, 0.3387], ["Co", "1d", 0.5, 0.5, 0.5], ["Co", "2h", 0.5, 0.5, 0.1947]], "relaxed_in": "r²SCAN", "starting_structure": "a calculated one from the Alexandria database"}, "values": {"magnetic_order": "ferromagnetic", "kind_of_order_is_decided_in_this_method": true, "net_moment_μB_per_formula_unit": 2.3, "magnetisation_T": 0.26, "site_moments_μB": {"Y": -0.17, "Hf": -0.23, "Co1": 1.3, "Co2": 1.34}, "spin_polarisation_at_fermi_level_percent": 45, "with_spin_orbit": {"sizes_of_spin_moments_μB": {"Y": 0.17, "Hf": 0.22, "Co": 1.33}, "net_spin_moment_μB_per_formula_unit": 2.37}, "without_it_on_the_same_k_points": {"sizes_of_spin_moments_μB": {"Y": 0.17, "Hf": 0.22, "Co": 1.33}, "net_spin_moment_μB_per_formula_unit": 2.38}, "list_of_orders": [{"order": "parallel spins", "energy_meV_per_magnetic_atom": 0}, {"order": "spins opposed in half of the Co1–Co2 pairs at 3.00 Å, none of the Co1–Co1 pairs at 3.22 Å and none of the Co2–Co2 pairs at 3.82 Å", "energy_meV_per_magnetic_atom": 10.3}, {"order": "spins opposed in all of the Co1–Co2 pairs at 3.00 Å, none of the Co1–Co1 pairs at 3.22 Å and none of the Co2–Co2 pairs at 3.82 Å", "energy_meV_per_magnetic_atom": 25}]}, "ground_state": {"method": "r²SCAN", "program": "dft", "energy_above_hull_meV_per_atom": 0}, "notes_on_the_results": {"notes": ["By their coarse meshes of k-points, the list's energies can be several meV off.", "This is the lowest state found from 15 collinear starts. The list's distances and energies, per Co, are from rougher runs with fewer k-points, on the structure relaxed from parallel spins. With the two compared states relaxed and with the full k-points, the best other state lies 10.4 meV per Co higher. The list leaves out further states, from +50 up."]}}